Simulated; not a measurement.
{"formula": "BaPd2S4", "space_group": "P2_1/m", "property": "point defect", "of": {"defect": "Cl on S's site", "site": ["S", "2e", 0.7964, 0.25, 0.5094]}, "method": {"name": "DD-RSH-CAM supercell at one k-point, with the atoms held where r²SCAN left them after a search in PBEsol, and corrected for its size", "program": "VASP 6.6.1, with our DFT code for the band gap and the permittivities, and pydefect 0.10.1 for the correction", "known_error": "Seventeen donors' levels were 0.19 eV from measured ones on average, but the six deeper than 0.1 eV were 0.4 off and the worst 1.7."}, "notes": ["VASP then ran DD-RSH-CAM on three of the defect's structures and on the perfect cell, with the atoms held. Those are the states that were stable in r²SCAN or might become so, and the hybrid hasn't tested any other charge. The valence-band top is the perfect cell's highest level, moved by r²SCAN's step from its k-point to the true top, and the gap of 2.0 eV is DD-RSH-CAM's by our DFT code. DD-RSH-CAM's share of exact exchange falls from 100% at short range to 11% at long range, which is the inverse of the crystal's electronic permittivity, and is half way between at 0.4 Å. Where a band edge is made of d levels whose shell isn't full, DD-RSH-CAM's gap can be far too wide: by 1 to 3 eV in the monoxides from MnO to NiO (Liu et al., 2020, J. Phys.: Condens. Matter 32, 015502). In our tests it is 0.7 eV too wide in TiO₂, whose shell is empty, and in LiCoO₂, whose cobalt has no moment, it is 6.5 eV where HSE06 gives 4.2.", "Only the nearest neighbours are listed, so longer bonds may be left out."], "structure": {"cell": {"a": 6.753, "b": 6.82, "c": 7.269, "beta": 110.05}, "sites": [["Ba", "2e", 0.285, 0.25, 0.4945], ["Pd", "2a", 0, 0, 0], ["Pd", "2e", 0.517, 0.25, 0.0109], ["S", "2e", 0.0263, 0.25, 0.7876], ["S", "2e", 0.7964, 0.25, 0.5094], ["S", "4f", 0.3675, 0.0046, 0.1443]], "relaxed_in": "r²SCAN", "starting_structure": "a calculated one from the Materials Project"}, "values": {"host_band_gap_eV": 2.05, "stable_charges": [1, 0, -1], "transition_levels": [{"charges": "+1/0", "above_valence_band_eV": 0.63, "below_conduction_band_eV": 1.41}, {"charges": "0/-1", "above_valence_band_eV": 1.31, "below_conduction_band_eV": 0.73}]}, "ground_state": {"method": "r²SCAN", "program": "our DFT code", "energy_above_hull_meV_per_atom": 0, "magnetic_order": "none"}, "notes_on_the_results": {"notes": ["Charges from +1 to −1 were calculated, in a supercell of 56 atoms whose images lie 10.5 Å apart. There, at one mean-value k-point, away from Γ, VASP relaxed 13 defect structures with PBEsol, and then, with r²SCAN, the best at each charge that the defect held. A relaxation stops, often at its first step in the second functional, once it is predicted to gain under 4 meV more in the first or 8 meV in the second, and that gain is counted. One that runs out of steps may have up to 50 meV left. The size correction (after Kumagai and Oba) uses a static permittivity of 12.5 to 15.5 by axis. Of three sites it is on the one that is lowest at a charge of +1, by 0.42 and 0.98 eV in PBEsol. Its other charges were started only there, and on another site its levels may differ.", "As the Fermi level rises through the gap, the defect's charge goes from +1 to 0, then −1. (+1/0) lies 0.63 eV above the valence-band top and 1.41 eV below the conduction-band bottom. (0/−1) lies 1.31 eV above the valence-band top and 0.73 eV below the conduction-band bottom.", "Counting from the valence-band top, the study from r²SCAN's energies, in HSE06's gap of 1.8 eV, has (+1/0) at 0.74 eV; (0/−1) at 1.28 eV. That puts (+1/0) 1.04 eV and (0/−1) 0.51 eV below HSE06's conduction-band bottom.", "At a charge of +1, it has 1 S at 2.63 Å, where S had 1 S at 2.09 Å. At a charge of 0, with one unpaired electron and 58% of the atoms' spin on one S, it has 3 S at 2.92 to 3.40 Å, 1 Pd at 2.98 Å and 3 Ba at 3.16 to 3.54 Å, where S had 1 S at 2.09 Å and 3 Ba at 3.34 to 3.45 Å, and lies 0.6 Å off the site. At a charge of −1, it has 1 Pd at 2.81 Å, 2 Ba at 3.01 to 3.22 Å and 2 S at 3.06 to 3.23 Å, where S had 1 S at 2.09 Å, and lies 1.2 Å off the site.", "The remaining notes are on the crystal's structure and ground state.", "At its size, the gap in r²SCAN is typically 20 to 40% too narrow, by our tests, and can be under half the real one."]}, "run_times": {"this_property": ["Our DFT code, r²SCAN DFPT permittivity and Born charges with their ground state (14 atoms, 72 k-points, further k-points of its own for the field's response): 42 s on 16 vCPUs (AMD EPYC).", "Our DFT code, RPA@r²SCAN dielectric matrix at one q-point with its ground state (14 atoms, 2 k-points, 1,312 empty bands, 150 eV screening cutoff): 28 s on 16 vCPUs (AMD EPYC).", "Our DFT code, DD-RSH-CAM single point (14 atoms, 48 k-points): 4.1 min on 16 vCPUs (AMD EPYC).", "Our DFT code, DD-RSH-CAM's screened stand-in single point with band energies (14 atoms, 48 k-points, bands at 3 k-points): 4.8 min on 16 vCPUs (AMD EPYC).", "Our DFT code, r²SCAN single point (14 atoms, 36 k-points): 8 s on 4 vCPUs (AMD EPYC).", "Our DFT code, HSE06 single point with band energies (14 atoms, 48 k-points, bands at 3 k-points): 3.5 min on 16 vCPUs (AMD EPYC).", "Our DFT code, r²SCAN single point with band energies (14 atoms, 72 k-points, bands at 4 k-points): 13 s on 4 vCPUs (AMD EPYC).", "Our DFT code, r²SCAN DFPT Γ-point phonons, permittivity and Born charges with their ground state (14 atoms, 72 k-points, further k-points of its own for the field's response): 58 s on 16 vCPUs (AMD EPYC).", "pydefect, finite-size charge corrections, 14 runs: 2 s each on 4 vCPUs (AMD EPYC), summing to 28 s.", "Its runs, timed or not, include those on the perfect crystal, and the semilocal search for the defect's structures."]}}